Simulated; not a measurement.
{"formula": "YPtIn4", "space_group": "Cmcm", "property": "electric field gradients and quadrupole couplings", "method": {"name": "r²SCAN", "program": "dft", "known_error": "These runs use's own PAW data, which differ from the ground state's."}, "notes": ["The gradients are for atoms at rest. Vzz is the tensor's principal value of largest size. A coupling is the size of eQVzz/h, for the isotope's tabulated quadrupole moment Q (Stone, IAEA, INDC(NDS)-0833, 2021). A site's number counts its element's sites in the structure's order.", "Spin–orbit coupling is left out, which can move the gradients at and beside Pt and In. In our tests it moved some heavy elements' by next to nothing, and Bi's in Bi₂Se₃ by over half.", "We haven't compared a gradient at Pt with measurement, so the known error doesn't cover it."], "caution": "Some of these results are doubtful; see the notes after them.", "values": {"sites": {"Y": {"Vzz_1e21_V_per_m2": 7.61, "asymmetry": 0.44}, "Pt": {"Vzz_1e21_V_per_m2": 7.89, "asymmetry": 0.1, "Vzz_axis": "along c"}, "In1": {"Vzz_1e21_V_per_m2": -9.47, "asymmetry": 0.79, "isotope": "115In", "quadrupole_coupling_size_MHz": 177, "highest_NQR_line_MHz": 27.9}, "In2": {"Vzz_1e21_V_per_m2": -18.0, "asymmetry": 0.22, "isotope": "115In", "quadrupole_coupling_size_MHz": 336, "highest_NQR_line_MHz": 55.7}, "In3": {"Vzz_1e21_V_per_m2": 7.51, "asymmetry": 0.74, "isotope": "115In", "quadrupole_coupling_size_MHz": 140, "highest_NQR_line_MHz": 22.3}}}, "structure": {"cell": {"a": 4.406, "b": 16.37, "c": 7.666}, "sites": [["Y", "4c", 0, 0.3713, 0.25], ["Pt", "4c", 0, 0.73, 0.25], ["In", "4a", 0, 0, 0], ["In", "4c", 0, 0.5633, 0.25], ["In", "8f", 0, 0.1813, 0.05]], "relaxed_in": "r²SCAN", "starting_structure": "a calculated one from the Alexandria database"}, "ground_state": {"method": "r²SCAN", "program": "dft", "energy_above_hull_meV_per_atom": 39, "magnetic_order": "none"}, "notes_on_the_results": {"notes": ["By Löwdin's projections in the DFT code, Pt's d orbitals hold 9.07 electrons, and dxy + dx²−y² − (dxz + dyz)/2 − dz² is −0.01, with z along the axis of Vzz. These counts move charge from anions to cations, so they compare only between sites with like neighbours, and to about 0.03 electron. A positive imbalance makes Vzz more positive, but uneven p orbitals, which aren't counted, often outweigh it.", "The gradient at Pt is what is left of large parts that cancel.", "At Y, In1, In2 and In3, a coarser mesh of k-points may change the gradient by up to a quarter, or by 0.04 × 10²¹ V/m² where it is small."]}, "run_times": {"this_property": ["r²SCAN single point with electric field gradients (12 atoms, 756 k-points): 63 s on 4 vCPUs (Intel Xeon).", "r²SCAN single point with electric field gradients on a coarser k-mesh as a check (12 atoms, 360 k-points): 58 s on 4 vCPUs (Intel Xeon).", "r²SCAN single point (12 atoms, 360 k-points): 18 s on 16 vCPUs (AMD EPYC).", "Together these used 13 vCPU-minutes."]}}